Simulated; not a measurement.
{"material": "amorphous Zr₃₁Ti₂₈Al₂₃Lu₁₈ oxide", "family": "amorphous high-κ oxides", "design": {"base": "Ti", "second": "Lu", "second_percent": 18, "third": "Al", "third_percent": 23, "fourth": "Zr", "fourth_percent": 31, "nitrogen": 0}, "nominal_atomic_percent": {"Al": 8.23, "Lu": 6.44, "O": 64.22, "Ti": 10.02, "Zr": 11.09}, "method": "The learned potential PET-MAD-S 1.6 cooled 6 melts of about 100 atoms (starting temperature 3700 to 4200 K) at 81 to 92 K/ps, with its pressure corrected to DFT's, to 45% of their starting temperature, and then to 300 K in a few ps. r²SCAN+rVV10 then relaxed each glass's atoms and volume at 0 K. Springs kept the hot anions from pairing. So fast a quench leaves more disorder than a real glass has, and the composition may really crystallise or unmix. VASP then calculated the cells in r²SCAN+rVV10 at one k-point, without spin. A cell counts as relaxed if no force is over 0.15 eV/Å. A learned potential proposes how the ions follow a strain or a field, and directions in which it slides are pinned. That can leave one cell's modulus a fifth too high. The moduli are Voigt's averages, an upper bound. Neighbours are counted within 1.32 times the cation's usual distance to its three nearest anions, and their means are over the cations. The mean bond length averages each kind of bond's median. The formation energy is from the elements' crystals and molecules, whose runs had their own cutoff and k-meshes, with no correction. The electrons' responses are plain r²SCAN's. The spectrum is of independent electrons on a finer mesh, with the empty bands raised by HSE06's shift. Tauc's line is fitted where α is 30,000 to 200,000 per cm, and no gap is given where it ends well below the cells' lowest transitions. The index is at 633 nm, from ε∞ in a finite field, with that spectrum's dispersion.", "check_against_measurements": {"summary": "Against measurements on dense films and bulk glasses of oxides and oxynitrides, this method's mean error, and its root-mean-square error in a change, were: density 1% low and 5% (45 cases); Young's modulus 18% low and 21% (29 cases); index 1% high and 3% (34 cases); dielectric constant κ 3% low and 37% (76 cases); Tauc gap 13% low and 23% (31 cases, and 1 with no value). Over amorphous materials of all sorts, they were 1% high and 2% for 50 bond lengths, and 1% high and 13% for 53 coordination numbers. No formation energy or thermal conductivity was compared.", "properties": {"density": {"bar": "met", "least_change_taken_as_resolved": "12%"}, "Young's modulus": {"bar": "missed, with an error in a change of 21% (23% among films), against a bar of 11% and 64% for predicting no change", "least_change_taken_as_resolved": "26%"}, "refractive index": {"bar": "missed, with an error in a change of 4.1% among films, against a bar of 3.5% and 19% for predicting no change", "least_change_taken_as_resolved": "7%"}, "dielectric constant κ": {"bar": "missed, with an error in a change of 37% (45% among films), against a bar of 15% and 90% for predicting no change", "least_change_taken_as_resolved": "57%"}, "Tauc gap": {"bar": "missed, with an error in a change of 23%, against a bar of 9% and 39% for predicting no change", "least_change_taken_as_resolved": "26%"}, "mean bond length": {"bar": "missed, with an error in a change of 2.7% among films, against a bar of 2% and 22% for predicting no change", "least_change_taken_as_resolved": "4%"}, "mean coordination number": {"bar": "missed, with an error in a change of 13% (15% among films), against a bar of 10% and 69% for predicting no change", "least_change_taken_as_resolved": "17%"}}}, "known_limit": "In the comparison with measurements, five of nine films with much La or Zr had a calculated κ of 1.6 to 1.8 times the measured one, though two of LaLuO₃ had a third too little. So a rise in κ that comes from adding either may not be real.", "density_g_per_cm3": {"mean": 5.265, "standard_error": 0.065, "cells": 6}, "youngs_modulus_gpa": {"mean": 125.909, "standard_error": 4.482, "cells": 6}, "refractive_index": {"mean": 2.084, "standard_error": 0.017, "cells": 4}, "static_dielectric_constant": {"mean": 19.107, "standard_error": 1.346, "cells": 4}, "tauc_gap_ev": {"mean": 4.374, "standard_error": 0.113, "cells": 4}, "mean_coordination": {"mean": 5.724, "standard_error": 0.046, "cells": 6}, "mean_bond_length_angstrom": {"mean": 2.039, "standard_error": 0.004, "cells": 6}, "formation_energy_ev_per_atom": {"mean": -3.481, "standard_error": 0.006, "cells": 6}, "reuss_lower_bound_on_youngs_modulus_gpa": 111.738, "neighbours": {"Al": {"O": {"number": 4.66, "median_distance_angstrom": 1.812}}, "Lu": {"O": {"number": 6.763, "median_distance_angstrom": 2.273}}, "O": {"Al": {"number": 0.607, "median_distance_angstrom": 1.812}, "Lu": {"number": 0.669, "median_distance_angstrom": 2.273}, "Ti": {"number": 0.836, "median_distance_angstrom": 1.921}, "Zr": {"number": 1.078, "median_distance_angstrom": 2.112}}, "Ti": {"O": {"number": 5.35, "median_distance_angstrom": 1.921}}, "Zr": {"O": {"number": 6.273, "median_distance_angstrom": 2.112}}}, "spectrum": {"note": "Near and below the gap it includes the defect states that so fast a quench leaves.", "photon_energy_ev": [3.4, 3.9, 4.4, 4.9, 5.4, 5.9, 6.4, 6.9, 7.4], "epsilon_2": [0.0, 0.0, 0.025, 0.412, 1.304, 2.429, 3.224, 3.737, 4.461]}, "notes_on_the_results": {"remarks": ["HSE06's highest filled and lowest empty levels at Γ, which may be a defect's, lie 4.38, 4.47, 4.41, 4.21 eV apart in the cells. It puts the six levels on each side of the gap 1.26 eV further apart, on average, than r²SCAN does.", "Tauc's line is fitted to the cells' mean r²SCAN spectrum of independent electrons, raised by that much, where α is 30,000 to 200,000 cm⁻¹. α first reaches 10,000 cm⁻¹ at 4.60 eV and 100,000 cm⁻¹ at 5.25 eV.", "The cells' own indices are 2.063, 2.057, 2.082, 2.131, and those cells' mean density is 5.230 g/cm³."]}, "run_times": ["melt and quench on the learned potential PET-MAD-S 1.6 (with VASP's single points, to correct its pressure), 6 runs (98 to 103 atoms): 5,291 to 14,335 s each on 4 vCPUs (AMD EPYC).", "r²SCAN+rVV10 relaxation in VASP, 6 runs (98 to 103 atoms): 1,260 to 8,459 s each on 16 vCPUs (AMD EPYC, Intel Xeon).", "r²SCAN response to a field in VASP, 4 runs (98 to 103 atoms): 2,569 to 4,281 s each on 16 vCPUs (AMD EPYC, Intel Xeon).", "r²SCAN+rVV10 force constants in VASP, 4 runs (98 to 103 atoms): 828 to 2,090 s each on 16 vCPUs (AMD EPYC, Intel Xeon).", "r²SCAN+rVV10 elastic constants in VASP, 6 runs (98 to 103 atoms): 1,779 to 2,855 s each on 16 vCPUs (AMD EPYC, Intel Xeon).", "HSE06 levels in VASP, 4 runs (98 to 103 atoms): 230 to 601 s each on 16 vCPUs (AMD EPYC, Intel Xeon).", "r²SCAN optical spectrum in VASP, 4 runs (98 to 103 atoms): 699 to 2,424 s each on 16 vCPUs (AMD EPYC, Intel Xeon)."]}